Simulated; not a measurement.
{"formula": "SrYAgTe2S", "space_group": "Cmcm", "property": "lattice thermal conductivity", "of": {"temperature_K": 300}, "method": {"name": "the phonons' Boltzmann equation with three-phonon, four-phonon and isotope scattering, and wave-like tunnelling between branches, on forces from r²SCAN+rVV10", "program": "The DFT code, phono3py 4.13 and FourPhonon 1.3, with our own scripts for the force constants", "known_error": "In our test of r²SCAN near 300 K on 44 crystals that are bonded in three dimensions, it lay typically 13% above single crystals' measured values and 50% above polycrystals', and one in ten was off by a factor of 2."}, "notes": ["The crystal is taken as perfectly ordered, and any mixing of its elements on one kind of site, as in a solid solution, would usually lower the conductivity, and greatly if their masses differ widely.", "The conductivity is a mean over directions, for the perfect lattice as it is at 0 K, whether or not that survives to this temperature.", "The force constants were fitted to the forces in 118 randomly displaced supercells, with Born charges found by perturbation theory with r²SCAN.", "The strongest bonds set the cubic forces' share, which says little of a loosely held atom.", "The carriers' medians are weighted by the heat that each mode carries, and that of the free path needn't be the product of the other two. These medians follow whichever modes still carry the heat, so more scattering can raise them.", "Branches are counted from the lowest at each wavevector.", "The phonons' mesh has 750 wavevectors, and a listed mode's share of the heat is that of all its equivalent wavevectors together. The modes nearest Γ also stand for the longer waves that the mesh misses, so their shares, and those of the lowest frequencies, depend on the mesh.", "Tunnelling between branches is in the conductivity, and is left out of the shares of the heat and of the medians.", "Wavevectors q are in the reciprocal axes of the conventional cell.", "The values leave out spin–orbit coupling.", "The remaining notes are on the crystal's structure and ground state.", "r²SCAN+rVV10 puts Cu's and Ag's filled d levels too high, so such a compound's gap is typically 0.6 to 1.1 eV too narrow, and can close.", "With spin–orbit coupling a gap in r²SCAN+rVV10 is usually too narrow, so it needn't be nearer the real one than the gap without."], "values": {"conductivity_W_per_m_K": 1.7, "conductivity_by_axis_W_per_m_K": {"a": 2.3, "b": 1.4, "c": 1.5}, "isotopically_pure_conductivity_W_per_m_K": 1.7, "conductivity_in_100_nm_grains_W_per_m_K": 1.3, "conductivity_by_axis_within_one_100_nm_grain_W_per_m_K": {"a": 1.7, "b": 0.93, "c": 1.2}, "frequency_below_which_heat_is_carried_in_100_nm_grains_cm-1": {"50%": 44, "90%": 120}, "percent_of_heat_by_the_lowest_three_branches_in_100_nm_grains": 59, "lattice_thermal_diffusivity_mm2_per_s": 1.2, "isochoric_heat_capacity_MJ_per_m3_K": 1.46, "heat_carriers": {"median_free_path_nm": 24, "median_speed_km_per_s": 2.0, "median_lifetime_ps": 12, "percent_of_heat_capacity_that_carries_half_the_heat": 0.93}, "frequency_below_which_heat_is_carried_cm-1": {"50%": 35, "90%": 102}, "percent_of_heat_by_frequency_cm-1": {"0 to 20": 24, "20 to 40": 32, "40 to 60": 21, "60 to 80": 6, "80 to 100": 6, "100 to 120": 4, "120 to 140": 1, "140 to 160": 2, "over 160": 4}, "percent_of_heat_by_branch": {"1": 23, "2": 22, "3": 25, "4": 3, "5": 4, "6": 1, "7 to 36": 22}, "modes_that_carry_the_most_heat": [{"branch": 2, "at": "q = (1/15, 1/5, 0)", "equivalent_wavevectors": 4, "frequency_cm-1": 15, "speed_km_per_s": 2.0, "lifetime_ps": 210, "percent_of_heat": 5.3}, {"branch": 3, "at": "q = (0, 1/5, 0)", "equivalent_wavevectors": 2, "frequency_cm-1": 17, "speed_km_per_s": 3.6, "lifetime_ps": 88, "percent_of_heat": 3.6}, {"branch": 3, "at": "q = (1/15, 0, 0)", "equivalent_wavevectors": 2, "frequency_cm-1": 20, "speed_km_per_s": 3.8, "lifetime_ps": 66, "percent_of_heat": 3.5}, {"branch": 3, "at": "q = (1/15, 1/5, 1/5)", "equivalent_wavevectors": 8, "frequency_cm-1": 35, "speed_km_per_s": 3.4, "lifetime_ps": 14, "percent_of_heat": 2.0}, {"branch": 1, "at": "q = (1/15, 1/5, 1/5)", "equivalent_wavevectors": 8, "frequency_cm-1": 19, "speed_km_per_s": 2.0, "lifetime_ps": 40, "percent_of_heat": 2.0}, {"branch": 3, "at": "q = (1/15, 0, 1/5)", "equivalent_wavevectors": 4, "frequency_cm-1": 31, "speed_km_per_s": 3.6, "lifetime_ps": 21, "percent_of_heat": 1.9}, {"branch": 3, "at": "q = (0, 1/5, 1/5)", "equivalent_wavevectors": 4, "frequency_cm-1": 30, "speed_km_per_s": 3.6, "lifetime_ps": 20, "percent_of_heat": 1.9}, {"branch": 3, "at": "q = (0, 0, 1/5)", "equivalent_wavevectors": 2, "frequency_cm-1": 25, "speed_km_per_s": 3.8, "lifetime_ps": 24, "percent_of_heat": 1.6}], "heat_capacity_weighted_anharmonic_linewidth_percent_of_frequency": 2.7, "cubic_forces_at_classical_thermal_displacements_percent_of_harmonic": 21, "four_phonon_percent_of_heat_carrying_phonons_scattering": 8, "tunnelling_percent_of_conductivity": 7}, "structure": {"cell": {"a": 4.334, "b": 14.421, "c": 10.567}, "sites": [["Ag", "4c", 0, 0.4815, 0.25], ["Sr", "4c", 0, 0.7283, 0.25], ["Y", "4a", 0, 0, 0], ["Te", "8f", 0, 0.353, 0.0559], ["S", "4c", 0, 0.0768, 0.25]], "relaxed_in": "r²SCAN+rVV10", "starting_structure": "a calculated one from the Open Quantum Materials Database"}, "ground_state": {"method": "r²SCAN+rVV10", "program": "dft", "energy_above_hull_meV_per_atom": 55, "magnetic_order": "none"}, "notes_on_the_results": {"notes": ["The conductivity would be 9% higher without four-phonon scattering, and 1% lower in the relaxation-time approximation.", "Our own correction for the longest sound waves, which phono3py's mesh samples poorly, gives 11% of the conductivity.", "The grains' walls are taken to scatter every phonon. The conductivity in grains includes 0.12 W/(m K) of tunnelling, which was calculated again with the walls' scattering added to the modes' widths. The values by axis within one grain include tunnelling.", "Tunnelling isn't calculated again for the mean values without four-phonon scattering and with one isotope of each element, but is held at 0.12 W/(m K).", "By the fitted force constants, the lowest optical mode at Γ is 50 cm⁻¹, with 62% of its kinetic energy on Te, 21% on Y and 14% on Ag; and the lowest mode of the waves that double the cell, at q = (0, 0, 1/2), is 31 cm⁻¹, moving the atoms mostly along a, with 48% of its kinetic energy on Te, 19% on Ag, 15% on Y and 14% on Sr. Under 40 cm⁻¹ the fit can be off by tens of cm⁻¹, and can hide a weak instability. A mode can be low because its atoms are heavy, so these shares needn't show which atom is held most loosely.", "A separate calculation of its harmonic spectrum, by frozen waves, found no imaginary mode at its own wavevectors."]}, "run_times": {"this_property": ["Drawing of randomly displaced supercells: 1 s on 4 vCPUs (Intel Xeon).", "r²SCAN+rVV10 single point, 122 runs: from 7 s (36 atoms, 8 k-points) to 51 s (60 atoms, 18 k-points) on 16 vCPUs (AMD EPYC), summing to 37 min.", "r²SCAN DFPT permittivity and Born charges with their ground state (12 atoms, 48 k-points, 162-point k-mesh for the density and further k-points of its own for the field's response): 90 s on 16 vCPUs (AMD EPYC).", "phono3py and FourPhonon, phonon Boltzmann transport with three-phonon scattering and randomly sampled four-phonon processes, after a fit of force constants to given forces (12 atoms, 750 three-phonon q-points): 3.6 min on 16 vCPUs (AMD EPYC).", "Together these used 11 vCPU-hours."]}}